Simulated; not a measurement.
{"formula": "MgMnSe2", "space_group": "P4/mmm", "property": "magnetic ground state among collinear orders", "method": {"name": "r²SCAN", "program": "dft", "known_error": "On insulators without a U in our tests, it told rightly whether a magnet has a net moment or is an antiferromagnet in 124 of 135, missed measured ordered moments by 0.4 μB on average, and gave an order to 9 of 22 that really have none. Its competing phases and elements may have used any of our builds. Put on one zero, their energies agreed within 0.13 meV per atom in nine of ten, but about one magnetic run in fifty ended in another state."}, "notes": ["The moments are spins alone, and a site's is that within a sphere whose radius is about 0.4 of its atom's shortest bond."], "caution": "Some of these results are doubtful; see the notes after them.", "structure": {"cell": {"a": 3.852, "c": 5.447}, "sites": [["Mg", "1a", 0, 0, 0], ["Mn", "1d", 0.5, 0.5, 0.5], ["Se", "1b", 0, 0, 0.5], ["Se", "1c", 0.5, 0.5, 0]], "relaxed_in": "r²SCAN", "starting_structure": "a calculated one from the Alexandria database"}, "values": {"magnetic_order": "antiferromagnetic", "kind_of_order_is_decided_in_this_method": true, "net_moment_μB_per_formula_unit": 0.0, "site_moments_μB": {"Mn": [4.39, -4.39]}, "list_of_orders": [{"order": "the ground state's order (spins opposed in half of the Mn–Mn pairs at 3.87 Å and all at 5.47 Å)", "energy_meV_per_magnetic_atom": -83}, {"order": "spins opposed in half of the Mn–Mn pairs at 3.87 Å and 2/3 at 5.47 Å", "energy_meV_per_magnetic_atom": -68}, {"order": "spins opposed in all of the Mn–Mn pairs at 3.87 Å and 1/3 at 5.47 Å", "energy_meV_per_magnetic_atom": -43}, {"order": "spins opposed in none of the Mn–Mn pairs at 3.87 Å and 1/3 at 5.47 Å", "energy_meV_per_magnetic_atom": -41}, {"order": "parallel spins", "energy_meV_per_magnetic_atom": 0}]}, "ground_state": {"method": "r²SCAN", "program": "dft", "energy_above_hull_meV_per_atom": 26}, "notes_on_the_results": {"notes": ["By their coarse meshes of k-points, the list's energies can be several meV off.", "Another structure of this formula, one built by analogy with a form of MgZnSe₂, in space group Pna2_1, lies 20 meV per atom below the crystal.", "Spins are opposed in half of the Mn–Mn pairs at 3.85 Å and in all at 5.45 Å. The spins form alternating (101) layers, 3.1 Å apart. The pairs that Se bridges at over 140° are Mn–Se–Mn at 5.45 Å (180°), all opposed.", "This is the lowest state found from six collinear starts. The list's distances and energies, per Mn, are from rougher runs with fewer k-points, on the structure relaxed from parallel spins. With the two compared states relaxed and with the full k-points, this state lies 85 meV per Mn below parallel spins. The list leaves out further states, from −9.8 up.", "Without a U, the gap in r²SCAN of a compound with moments on an open d shell can be several times too narrow."]}}